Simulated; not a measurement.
{"formula": "Ca0.5Sr3.5IrO6", "space_group": "R-3c", "property": "random alloy", "of": {"alloy": "(Ca1-xSrx)4IrO6", "x": 0.875}, "method": {"name": "r²SCAN on a special quasirandom cell of 44 atoms, at 0 K and without the entropy of mixing; the gap is HSE06's without spin–orbit coupling, from that cell's highest filled level to its lowest empty one", "program": "The DFT code, and icet 4.0 for the arrangement", "known_error": "In our one test on a magnet of a 4d or 5d metal HSE06's gap was about 2 eV wider than the measured one, and in 44 magnetic insulators of 3d metals it missed by 0.7 eV on average."}, "notes": ["The gap is that of one small arrangement, whose outermost levels may lie on a few atoms, so it can differ in a larger cell.", "In our tests two codes' mixing energies differed by up to 1.3 meV per atom, which here would be 0.03 eV in the interaction parameter.", "Without a U, r²SCAN's gap in a compound with moments on an open d shell can be several times too narrow, or missing.", "HSE06 can hold up the moments of an open d shell, and open a false gap in a compound that is really a metal, or make a real gap far too wide.", "r²SCAN can choose the wrong magnetic order for an end member, or give one to a crystal that really has none.", "Spin–orbit coupling is left out, though it is strong on Ir, and can change or remove the moments, and with them the order and any gap.", "The cell holds only 2 Ca atoms, so it is a rough stand-in for a random alloy.", "The distances are means over each shared site's 6 or 8 nearest atoms.", "Ca could take 2 kinds of site, and which it prefers wasn't sought.", "The formation energy is relative to fcc Sr (ferromagnetic in r²SCAN, unlike the real metal; the moments lower that metal by about 8 meV per Sr atom), fcc Ca, fcc Ir and O₂ molecules."], "values": {"band_gap_eV": 1.39, "mixing_energy_meV_per_atom": -3.4, "interaction_parameter_eV_per_shared_site": -0.086, "formation_energy_eV_per_atom": -2.517, "net_spin_moment_μB_per_atom": 0.09, "mean_sizes_of_spin_moments_in_atomic_spheres_μB": {"Ir": 0.46, "O": 0.05}, "density_g_per_cm3": 6.38, "volume_Å3_per_atom": 14.56, "volume_above_vegards_law_percent": 0.1, "mean_nearest_neighbour_distances_Å": {"Ca–O": 2.49, "Sr–O": 2.61}}, "structure": {"cell": {"a": 9.725, "c": 11.732}, "sites": [[{"Ca": 0.125, "Sr": 0.875}, "6a", 0, 0, 0.25], [{"Ca": 0.125, "Sr": 0.875}, "18e", 0.3653, 0, 0.25], ["Ir", "6b", 0, 0, 0], ["O", "36f", 0.0271, 0.1844, 0.3994]], "relaxed_in": "r²SCAN", "starting_structure": "one between the relaxed Ca4IrO6 and Sr4IrO6, both begun in the structure of Ca4IrO6, which is a measured one from the Crystallography Open Database"}, "ground_state": {"method": "r²SCAN", "program": "dft", "energy_above_hull_meV_per_atom": 21}, "notes_on_the_results": {"notes": ["Among measured and predicted phases the hull is of Sr4IrO6 (R-3c) and Sr3CaIrO6 (R-3c), and lies 24 meV per atom below the end members in this structure, from which the mixing energy is taken.", "The cell's spins were started in the ferromagnetic order that was found for Sr4IrO6, but any on Ca as they lie in Ca4IrO6. No other start was tried, so a lower state may exist, and a real alloy's spins may be disordered. The mixing energy is taken from each end member's own lowest state, which for Ca4IrO6 is ferromagnetic.", "The structure is the supercell's average, in Ca4IrO6's symmetry, and the atoms lie up to 0.13 Å from its sites. A learned potential took the relaxation's first steps, and DFT finished it.", "Another structure of this formula, one from the Materials Project in space group R32, lies 19 meV per atom below the crystal. That structure has a formation energy of −2.536 eV per atom and 14.5 Å³ per atom, and is listed with 22 atoms in its primitive cell. On its own mesh of k-points, that structure's gap is 0.1 eV in r²SCAN (a full calculation may find another magnetic order, and a gap that differs by about 1 eV)."]}, "run_times": {"this_property": ["r²SCAN single point, 3 runs (22 atoms): from 9 s (108 k-points, light settings) to 14 s (80 k-points, spin-polarised, light settings) on 4 vCPUs (AMD EPYC), summing to 35 s.", "r²SCAN single point, 23 runs (spin-polarised): from 8 s (22 atoms, 108 k-points, light settings) to 2.8 min (44 atoms, 216 k-points) on 16 vCPUs (AMD EPYC), summing to 13 min.", "r²SCAN relaxation, 6 runs (spin-polarised): from 18 s (22 atoms, 128 k-points, 5 steps) to 2.1 min (44 atoms, 72 k-points, 7 steps) on 16 vCPUs (AMD EPYC), summing to 6.3 min.", "r²SCAN single point with band energies, 4 runs (22 atoms, 320 k-points, spin-polarised): from 33 s (bands at 10 k-points) to 56 s (bands at 218 k-points) on 16 vCPUs (AMD EPYC), summing to 2.9 min.", "r²SCAN single point with density of states (22 atoms, 100 k-points, 800-point k-mesh for the density of states, spin-polarised): 75 s on 16 vCPUs (AMD EPYC).", "r²SCAN+SOC single point with density of states (22 atoms, 100 k-points, 800-point k-mesh for the density of states): 11 min on 16 vCPUs (AMD EPYC).", "r²SCAN+SOC single point with band energies, 2 runs (22 atoms, 100 k-points): 3.4 min (bands at 15 k-points) and 6.8 min (with a search for the band edges over many further k-points) on 16 vCPUs (AMD EPYC).", "The learned potential PET-MAD, first guess at the structure, which DFT may not use (22 atoms): 15 s on 4 vCPUs (Intel Xeon).", "r²SCAN single point, 3 runs (22 atoms): from 17 s (108 k-points, light settings) to 25 s (32 k-points, spin-polarised) on 4 vCPUs (Intel Xeon), summing to 64 s.", "r²SCAN single point, 26 runs (spin-polarised): from 9 s (22 atoms, 108 k-points, light settings) to 13 min (44 atoms, 150 k-points) on 16 vCPUs (Intel Xeon), summing to 33 min.", "r²SCAN relaxation, 8 runs (spin-polarised): from 20 s (22 atoms, 128 k-points, 4 steps) to 9.3 min (44 atoms, 4×4×4 k-mesh, 6 steps) on 16 vCPUs (Intel Xeon), summing to 24 min.", "r²SCAN single point with band energies, 6 runs (spin-polarised): from 31 s (22 atoms, 128 k-points, bands at 22 k-points) to 10 min (44 atoms, 150 k-points, bands at 115 k-points) on 16 vCPUs, summing to 24 min.", "The learned potential PET-OMat, relaxations of the shaken end members, with the choice of their supercell (44 atoms): 39 s on 4 vCPUs (AMD EPYC).", "icet and the learned potential PET-OMat, search for a special quasirandom structure, and its relaxation to start DFT from (44 atoms): 42 s on 4 vCPUs (AMD EPYC).", "HSE06 single point with band energies (44 atoms, 12 k-points, bands at 4 k-points, spin-polarised): 4.5 min on 32 vCPUs (Intel Xeon).", "Together these used 37 vCPU-hours.", "Of these, the runs added for a random alloy's supercell (methods run: r²SCAN, a learned potential, HSE06) used 30 vCPU-hours.", "A calculation may also rest on runs that weren't added for it.", "Its runs, timed or not, include those on its pure end members."]}}